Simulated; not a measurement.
{"formula": "C11H11F3N2O3S", "space_group": "P-1", "property": "orbital make-up of the electronic states", "method": {"name": "r²SCAN+rVV10, with Löwdin's projections of the states", "program": "our DFT code", "known_error": "In our tests on 61 crystals, our DFT code and VASP agreed within 0.05 eV on a centre and 1 point on a share nine times in ten, but another choice of orbitals often changes a share by 10 to 60% of itself, and typically moves a centre by 0.1 eV, or by 0.3 for an early metal's d and 0.7 for a metal's p."}, "notes": ["Our DFT code projects the states on free atoms' orbitals, made orthogonal by Löwdin's method, and our own script averages over energy, so counts and shares are approximate.", "A shell's centre is the mean energy of the middle 80% of its filled states, over all its element's atoms, and its marks are the means around their 10% and 90% points. Its count includes its share of the bonds, so a formally empty shell has one too.", "Energies are from the valence-band top, and states are counted down to −12 eV. A shell may have gaps between its marks, so its centre is a mean and needn't be a level. Weight in a distant band can pull a mark far out, and the centre too.", "The shares of the highest filled and the lowest empty state are means over any states that are degenerate with them. Those within 0.3 eV can differ, since a flatter band nearby can outweigh that state.", "The rest of the states lies in shells that aren't named, such as most elements' outer s, or in no orbital, as between the atoms.", "The remaining notes are on the crystal's structure and ground state.", "In a crystal of molecules, the gap in r²SCAN+rVV10 was typically 35 to 45% narrower than by G₀W₀ in our tests."], "caution": "Some of these results are doubtful; see the notes after them.", "structure": {"cell": {"a": 6.096, "b": 8.805, "c": 12.302, "alpha": 102.95, "beta": 101.46, "gamma": 95.91}, "sites": [["C", "2i", 0.0212, 0.3574, 0.3228], ["C", "2i", 0.0204, 0.7226, 0.4822], ["C", "2i", 0.1577, 0.8059, 0.965], ["C", "2i", 0.1606, 0.7924, 0.3179], ["C", "2i", 0.1953, 0.3368, 0.5058], ["C", "2i", 0.1926, 0.704, 0.6681], ["C", "2i", 0.2184, 0.3796, 0.4059], ["C", "2i", 0.2205, 0.9706, 0.3456], ["C", "2i", 0.2159, 0.7452, 0.5679], ["C", "2i", 0.2415, 0.3011, 0.6752], ["C", "2i", 0.3415, 0.2961, 0.7941], ["H", "2i", 0.0743, 0.0255, 0.3167], ["H", "2i", 0.0993, 0.7422, 0.2259], ["H", "2i", 0.2822, 0.0198, 0.4379], ["H", "2i", 0.271, 0.3741, 0.8562], ["H", "2i", 0.3078, 0.7384, 0.3465], ["H", "2i", 0.3089, 0.1771, 0.8063], ["H", "2i", 0.3393, 0.7144, 0.7369], ["H", "2i", 0.3525, 0.0032, 0.303], ["H", "2i", 0.3772, 0.4345, 0.3947], ["H", "2i", 0.3808, 0.7874, 0.5563], ["H", "2i", 0.5233, 0.3346, 0.8137], ["O", "2i", 0.0329, 0.4152, 0.2241], ["O", "2i", 0.1793, 0.4219, 0.0576], ["O", "2i", 0.26, 0.2086, 0.1567], ["N", "2i", 0.0148, 0.2573, 0.6272], ["N", "2i", 0.3554, 0.3489, 0.605], ["S", "2i", 0.1161, 0.3148, 0.1212], ["F", "2i", 0.1314, 0.8688, 0.0696], ["F", "2i", 0.2172, 0.9209, 0.9176], ["F", "2i", 0.3192, 0.7161, 0.972]], "relaxed_in": "r²SCAN+rVV10", "starting_structure": "a measured one from the Crystallography Open Database"}, "values": {"filled_shells": {"C 2p": {"electrons_per_atom": 2.7, "centre_eV": -5.02, "lower_mark_eV": -9.7, "upper_mark_eV": -1.1}, "H 1s": {"electrons_per_atom": 0.7, "centre_eV": -5.21, "lower_mark_eV": -9.9, "upper_mark_eV": -3.0}, "O 2p": {"electrons_per_atom": 4.6, "centre_eV": -4.7, "lower_mark_eV": -8.4, "upper_mark_eV": -2.8}, "N 2p": {"electrons_per_atom": 3.5, "centre_eV": -4.28, "lower_mark_eV": -10.0, "upper_mark_eV": -0.4}, "S 3p": {"electrons_per_atom": 1.4, "centre_eV": -7.75, "lower_mark_eV": -11.0, "upper_mark_eV": -4.8}, "F 2p": {"electrons_per_atom": 5.1, "centre_eV": -7.01, "lower_mark_eV": -10.5, "upper_mark_eV": -5.0}}, "shares_within_0.3_eV_of_the_valence_band_top_percent": {"C 2p": 73, "N 2p": 21, "H 1s": 2, "O 2p": 1, "the rest": 1}, "shares_within_0.3_eV_of_the_conduction_band_bottom_percent": {"C 2p": 88, "H 1s": 3, "N 2p": 3, "the rest": 6}, "shares_of_the_highest_filled_state_percent": {"C 2p": 72, "N 2p": 22, "H 1s": 2, "O 2p": 2, "the rest": 1}, "shares_of_the_lowest_empty_state_percent": {"C 2p": 89, "H 1s": 3, "N 2p": 2, "O 2p": 1, "the rest": 6}}, "ground_state": {"method": "r²SCAN+rVV10", "program": "our DFT code", "energy_above_hull_meV_per_atom": 301, "magnetic_order": "none"}, "notes_on_the_results": {"notes": ["What a shell has below the lowest energy that is counted, as in the 2s bands of N, O and F, is left out, so its count can be short. That limit may run through a band here, so the marks and centres of S 3p and F 2p may depend on it.", "The remaining notes are on the crystal's structure and ground state.", "Its volume ends 6% smaller than in the measured structure from which it began. The calculation leaves out thermal and zero-point expansion."]}, "run_times": {"this_property": ["Our DFT code, r²SCAN+rVV10 single point with density of states (62 atoms, 45 k-points, 350-point k-mesh for the density of states): 4.0 min on 16 vCPUs (AMD EPYC)."]}}